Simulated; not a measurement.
{"formula": "In2Ti2O7", "space_group": "C2/m", "property": "point defect", "of": {"defect": "In vacancy"}, "method": {"name": "HSE06 supercell at one k-point, with the atoms held where r²SCAN left them after a search in PBEsol, and corrected for its size", "program": "VASP 6.6.1, with our DFT code for the band gap and the permittivities, and pydefect 0.10.1 for the correction", "known_error": "This sort of defect wasn't checked systematically, but donors' levels deeper than 0.1 eV were 0.3 eV from measured ones on average, and anion vacancies' 0.5 eV; it binds localised holes less deeply than our study in r²SCAN, by up to 2 eV in the widest gaps."}, "notes": ["Charges from +3 to −3 were calculated, in a supercell of 66 atoms whose images lie 10.4 Å apart. There, at one mean-value k-point, away from Γ, VASP relaxed 57 defect structures with PBEsol, and then, with r²SCAN, the best at each charge that the defect held. A relaxation stops, often at its first step in the second functional, once it is predicted to gain under 4 meV more in the first or 8 meV in the second, and that gain is counted. One that runs out of steps may have up to 50 meV left. The size correction (after Kumagai and Oba) uses a static permittivity of 10.6 to 18.1 by axis.", "At a charge of −1 or above, the vacancy's holes can bond the anions around it in many ways. So further starting structures brought those anions together, or moved one towards the empty site. The most promising new structures, if any, were also relaxed in r²SCAN, and count where it finds them clearly lower. A still lower one isn't ruled out.", "Only the nearest neighbours are listed, so longer bonds may be left out.", "In such a compound of Ti, HSE06's gap may be too wide as well as too narrow, and the levels' depths err with it.", "The remaining notes are on the crystal's structure and ground state.", "In a wide-gap oxide of Ti, V, Nb, Ta, Mo or W, the gap in r²SCAN is typically 0 to 15% below the measured edge of absorption, by our tests."], "caution": "Some of these results are doubtful; see the notes after them.", "values": {"host_band_gap_eV": 4.86, "stable_charges": null, "transition_levels": [{"charges": "+2/+1", "above_valence_band_eV": null, "below_conduction_band_eV": null}, {"charges": "+1/0", "above_valence_band_eV": 1.8, "below_conduction_band_eV": 3.07}, {"charges": "0/-3", "above_valence_band_eV": null, "below_conduction_band_eV": null}]}, "structure": {"cell": {"a": 6.493, "b": 9.064, "c": 5.208, "beta": 100.72}, "sites": [["In", "4g", 0, 0.3117, 0], ["Ti", "4i", 0.2501, 0, 0.3994], ["O", "2c", 0, 0, 0.5], ["O", "4i", 0.429, 0, 0.7271], ["O", "8j", 0.2322, 0.1699, 0.2062]], "relaxed_in": "r²SCAN", "starting_structure": "a calculated one, made by putting other elements into a structure from the Materials Project or the Crystallography Open Database and relaxing it with the learned potential PET-OMat"}, "ground_state": {"method": "r²SCAN", "program": "our DFT code", "energy_above_hull_meV_per_atom": 33, "magnetic_order": "none"}, "notes_on_the_results": {"notes": ["VASP then ran HSE06 on eight of the defect's structures and on the perfect cell, with the atoms held. Those are the states that were stable in r²SCAN or might become so, and the hybrid hasn't tested any other charge. The valence-band top is the perfect cell's highest level, moved by r²SCAN's step from its k-point to the true top, and the gap of 4.9 eV is HSE06's by our DFT code.", "The study in r²SCAN has these doubts. The closed shell at a charge of −1 came out unstable beside a stable open one, from whose structure it wasn't started. So a lower form or spin of it may have been missed, and its energy and levels aren't settled. With the Fermi level at the valence-band top, Ti on In's site and a distant vacancy of Ti together may cost less, so there this vacancy may turn into such a pair. By this method a hole also traps itself in the perfect crystal, by 0.47 eV, so no more than the rest of its depth binds it to the defect. The hybrid ran only on its structures, so a level beside a charge of −1 isn't settled here either.", "A hybrid can put a charge's structures and spins in another order than r²SCAN does, and tends to favour bonds between anions. So any other one that r²SCAN had relaxed was to be repeated too, if by r²SCAN's differences of energy it would come within 0.2 eV of being stable in HSE06, or within 0.8 eV where it has more such bonds than r²SCAN's choice. That added two runs, at a charge of +3 and +1, but none of them changes the stable states.", "The level (+1/0) lies 1.80 eV above the valence-band top and 3.07 eV below the conduction-band bottom. (0/−3) isn't settled, and came out 1.86 eV above the valence-band top and 3.00 eV below the conduction-band bottom. It takes more than one electron at once (negative U), and there the charge −1 lies 0.35 eV higher and −2 lies 0.13 eV higher.", "At a charge of −3, its 6 nearest O (at first 2.12 to 2.21 Å away) move by 0.1 to 0.4 Å outwards. At a charge of 0, with one unpaired electron and 92% of the atoms' spin on two O, one O atom nearby moves 1.4 Å, and then has 1 O at 1.34 Å, while one other O atom moves 1.3 Å. At a charge of +1, one O atom nearby moves 2.4 Å, into the empty site, and then has 2 O at 1.43 to 1.47 Å. At a charge of +2, with one unpaired electron and 72% of the atoms' spin on two O, one O atom nearby moves 2.7 Å, into the empty site, and then has 2 O at 1.35 to 1.40 Å.", "At a charge of 0, HSE06 leaves a force of 1.6 eV/Å, net of any in the perfect cell, on an atom, so that state might gain up to some tenths of an eV by relaxing. With self-interaction taken out, the study in r²SCAN traps a hole 1.86 eV from the valence-band top, at a charge of −2. Methods can differ by half an eV or more on such a carrier, even on one structure.", "Separate calculations, on this crystal or similar ones, suggest that, at a charge of +3, +2 or +1, the vacancy may have a lower structure than this search found. So the values that this is estimated to change most aren't given, and others may be off by some tenths of an eV. The other values and notes are for the structures that were found, which may persist behind a barrier that wasn't calculated."]}, "run_times": {"this_property": ["Our DFT code, r²SCAN single point (11 atoms, 64 k-points): 7 s on 4 vCPUs (AMD EPYC).", "Our DFT code, HSE06 single point with band energies (11 atoms, 36 k-points, bands at 5 k-points): 35 s on 16 vCPUs (AMD EPYC).", "Our DFT code, r²SCAN single point with band energies (11 atoms, 144 k-points, bands at 4 k-points): 9 s on 4 vCPUs (AMD EPYC).", "Our DFT code, r²SCAN DFPT Γ-point phonons, permittivity and Born charges with their ground state (11 atoms, 64 k-points, further k-points of its own for the field's response): 20 s on 16 vCPUs (AMD EPYC).", "pydefect, finite-size charge corrections, 78 runs: 2 to 6 s each on 4 vCPUs, summing to 3.2 min.", "Its runs, timed or not, include those on the perfect crystal, and the semilocal search for the defect's structures."]}}